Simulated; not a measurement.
{"formula": "Na2Cu4S3", "space_group": "C2/m", "property": "point defect", "of": {"defect": "Na vacancy", "site": ["Na", "4i", 0.3122, 0, 0.1573]}, "method": {"name": "r²SCAN supercell at one k-point, searched from several starting structures in PBEsol, corrected for its size, and set against HSE06's band edges", "program": "VASP 6.6.1, with our DFT code for the band edges and the permittivity, and pydefect 0.10.1 for the correction"}, "notes": ["The remaining notes are on the crystal's structure and ground state.", "r²SCAN puts Cu's and Ag's filled d levels too high, so such a compound's gap is typically 0.6 to 1.1 eV too narrow, and can close."], "values": {"host_band_gap_eV": 0.78, "stable_charges": [0, -1], "transition_levels": [{"charges": "0/-1", "above_valence_band_eV": 0.03, "below_conduction_band_eV": 0.74, "kind": "shallow acceptor"}], "formation_energy_with_fermi_level_at_valence_band_top_eV": {"0": 0.51, "-1": 0.55}, "formation_energy_with_fermi_level_in_mid_gap_eV": 0.16, "growth_for_these_energies": {"favours_the_defect": "most", "chemical_potentials_from_elements_at_0_K_eV": {"Na": -1.77}, "in_equilibrium_with": ["the phases into which the crystal would decompose, in its place", "elemental Cu", "solid NaCu₅S₃ from our own calculations", "solid Na₃Cu₄S₄ from the Materials Project"]}}, "structure": {"cell": {"a": 15.959, "b": 3.798, "c": 10.198, "beta": 107.92}, "sites": [["Na", "4i", 0.1688, 0, 0.3423], ["Na", "4i", 0.3122, 0, 0.1573], ["Cu", "4i", 0.0896, 0, 0.0079], ["Cu", "4i", 0.0863, 0, 0.5869], ["Cu", "4i", 0.475, 0, 0.8676], ["Cu", "4i", 0.4843, 0, 0.6178], ["S", "4i", 0.0282, 0, 0.7722], ["S", "4i", 0.3355, 0, 0.8859], ["S", "4i", 0.3509, 0, 0.4554]], "relaxed_in": "r²SCAN", "starting_structure": "a measured one from the Crystallography Open Database"}, "ground_state": {"method": "r²SCAN", "program": "our DFT code", "energy_above_hull_meV_per_atom": 19, "magnetic_order": "none"}, "notes_on_the_results": {"notes": ["Charges from +1 to −1 were calculated, in a supercell of 54 atoms whose images lie 9.8 Å apart. There, at one mean-value k-point, away from Γ, VASP relaxed seven defect structures with PBEsol, and then, with r²SCAN, the best at each charge that the defect held. A relaxation stops, often at its first step in the second functional, once it is predicted to gain under 4 meV more in the first or 8 meV in the second, and that gain is counted. One that runs out of steps may have up to 50 meV left. The size correction (after Kumagai and Oba) uses a static permittivity of 10.3 to 16.0 by axis, from our DFT code's perturbation theory with r²SCAN. That functional gives this crystal a direct gap of only 0.13 eV, so the permittivity is a rough one, from a coarse k-mesh that avoids the points of high symmetry. Of two sites it is on the one that is lowest at a charge of −1, by 0.13 eV in PBEsol. Its other charges were started only there, and on another site its levels may differ.", "Aligned by the mean electrostatic potential, HSE06's valence-band top lies 0.61 eV below r²SCAN's, and its conduction-band bottom 0.03 eV above r²SCAN's, whose gap is 0.14 eV with the supercell's settings. Unless it is said below, a deep level stays put while those edges move, so its depth changes by that edge's shift.", "The level (0/−1) is shallow: no deeper state of its hole was found by a search that began in PBEsol, and a hydrogen-like model with a calculated band mass of 0.43 free-electron masses binds it by roughly 0.032 eV.", "At a charge of −1, its 6 nearest S (at first 2.90 to 3.08 Å away) move about 0.05 Å outwards, its 7 nearest Cu (at first 3.23 to 3.48 Å away) move about 0.05 Å inwards, and its nearest Na (at first 3.38 Å away) moves about 0.2 Å inwards.", "These energies put the crystal 19 meV per atom above its competing phases of other formulas, which is within the functional's error, so it is taken as level with them, which narrows the chemical potentials' range or fixes them.", "With the Fermi level less than 0.23 eV below the conduction-band bottom its energy is below zero, so it would form until it had pushed the Fermi level back."], "on_the_method": {"known_error": "This sort of defect wasn't checked systematically, but donors' levels deeper than 0.1 eV were 0.4 eV from measured ones on average, and anion vacancies' 0.6 eV; formation energies were 0.5 eV off for Schottky and Frenkel pairs, nearly all in halides, and a like calculation of neutral oxygen vacancies was 0.8 eV off."}}, "run_times": {"this_property": ["Our DFT code, r²SCAN single point (18 atoms, 36 k-points): 15 s on 4 vCPUs (AMD EPYC).", "Our DFT code, HSE06 single point, 2 runs (18 atoms, 60 k-points): 3.0 to 3.8 min each on 16 vCPUs (AMD EPYC).", "Our DFT code, HSE06 single point with band energies (18 atoms, 60 k-points, bands at 5 k-points): 6.9 min on 16 vCPUs (AMD EPYC).", "Our DFT code, r²SCAN single point with band energies (18 atoms, 60 k-points, bands at 4 k-points): 18 s on 4 vCPUs (AMD EPYC).", "Our DFT code, r²SCAN DFPT permittivity and Born charges with their ground state (18 atoms, 36 k-points): 5.8 min on 16 vCPUs (AMD EPYC).", "Our DFT code, r²SCAN DFPT Γ-point phonons with their ground state (18 atoms, 36 k-points): 30 min on 16 vCPUs (AMD EPYC).", "pydefect, finite-size charge corrections, 6 runs: 2 to 3 s each on 4 vCPUs (AMD EPYC), summing to 14 s.", "Its runs, timed or not, include those on the perfect crystal, and any on an element, but not those behind its hull of competing phases."]}}